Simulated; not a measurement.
{"series": "Wet etching by H₂O₂, as an oxidant, with 1 further water molecule: Si–H, with H or SiH₃ on the centre", "what_changes": "the number of SiH₃ groups on the centre", "about": "These values are gathered from the members' own records, and the series may have further members that aren't given here. A pair of members is compared in the methods that have both. The methods disagree on it if two put it in opposite orders, each by more than any stated margin, and it's otherwise too close to tell if one is within that margin. Signs are counted likewise. A percentage is null where the mean size is within the margin. Agreement between methods doesn't show that they're right.", "quantities": [{"quantity": "the free-energy barrier at 25 °C, in kJ/mol, as the largest rise from the separate reactants, their complex or an intermediate", "methods_and_checks": ["Each cluster is a free molecule, whose name gives the bond that breaks after a dash, or as atoms 1 and 2 of its SMILES, and one step's rate isn't a film's etch rate. The functionals' values are def2-TZVPD single points by PySCF 2.15.1, in SMD water unless another continuum is named, on B3LYP-D4's structures, which a learned potential proposed, and with B3LYP-D4's vibrations. Any CCSD(T) is Psi4 1.11's DLPNO, with MP2's correction to the basis limit and ωB97M-V's solvation. The separate reactants are the cluster alone, and the etchant with its waters, each at 1 mol/L but for water, which is pure. Every method's barrier is along the path whose top is the lowest found by ωB97M-V, though it may start from a minimum beside that path, and every method's highest free energy is on that same path, which needn't be the lowest by the other methods. These calculations missed their check against measurements. ωB97M-V's barriers are 13 kJ/mol (17%) off on average for molecules in water, and order 49 of 53 clearly different pairs rightly, but its differences are about as far off as the measured ones are large. Against films' etch rates it's 27 kJ/mol (30%) off for Si, Ge and their compounds, and 44 (54%) too low for metals' oxides. It orders only 24 of 35 clear pairs of films rightly, and wrongly makes nitride faster than silica in dilute HF, and Ge slower than Si in H₂O₂.", "In our oxidations by peroxides, ωB97M-V is on average 14 kJ/mol (about 12% of the barrier) above CCSD(T) at 100 highest saddles whose O–O is over 1.7 Å, by up to 49, but on average level with it at 292 shorter ones. So a barrier with a long O–O is probably too high, and its choice between two mechanisms with unlike O–O lengths is unreliable.", "The products' complex is the lowest oxidised form that was found, which may lie further steps beyond the last saddle."], "members": [{"member": "SiH(SiH₃)₂–H", "note": "Oxidation in several steps. Its record lists a doubt.", "ωB97M-V": 154.7, "PBE0-D3(BJ)": 145.7, "LC-ωPBE-D3(BJ)": 174.5, "ωB97M-V in C-PCM": 159.5}, {"member": "Si(SiH₃)₃–H", "note": "Oxidation in several steps. Its record lists a doubt.", "ωB97M-V": 157.7, "PBE0-D3(BJ)": 149.0, "LC-ωPBE-D3(BJ)": 177.8, "ωB97M-V in C-PCM": 164.5}]}, {"quantity": "the path's highest free energy above the separate reactants at 25 °C, in kJ/mol", "methods_and_checks": ["Each cluster is a free molecule, whose name gives the bond that breaks after a dash, or as atoms 1 and 2 of its SMILES, and one step's rate isn't a film's etch rate. The functionals' values are def2-TZVPD single points by PySCF 2.15.1, in SMD water unless another continuum is named, on B3LYP-D4's structures, which a learned potential proposed, and with B3LYP-D4's vibrations. Any CCSD(T) is Psi4 1.11's DLPNO, with MP2's correction to the basis limit and ωB97M-V's solvation. The separate reactants are the cluster alone, and the etchant with its waters, each at 1 mol/L but for water, which is pure. Every method's barrier is along the path whose top is the lowest found by ωB97M-V, though it may start from a minimum beside that path, and every method's highest free energy is on that same path, which needn't be the lowest by the other methods. These calculations missed their check against measurements. ωB97M-V's barriers are 13 kJ/mol (17%) off on average for molecules in water, and order 49 of 53 clearly different pairs rightly, but its differences are about as far off as the measured ones are large. Against films' etch rates it's 27 kJ/mol (30%) off for Si, Ge and their compounds, and 44 (54%) too low for metals' oxides. It orders only 24 of 35 clear pairs of films rightly, and wrongly makes nitride faster than silica in dilute HF, and Ge slower than Si in H₂O₂.", "In our oxidations by peroxides, ωB97M-V is on average 14 kJ/mol (about 12% of the barrier) above CCSD(T) at 100 highest saddles whose O–O is over 1.7 Å, by up to 49, but on average level with it at 292 shorter ones. So a barrier with a long O–O is probably too high, and its choice between two mechanisms with unlike O–O lengths is unreliable.", "The products' complex is the lowest oxidised form that was found, which may lie further steps beyond the last saddle."], "members": [{"member": "SiH(SiH₃)₂–H", "ωB97M-V": 154.7, "PBE0-D3(BJ)": 145.7, "LC-ωPBE-D3(BJ)": 174.5, "ωB97M-V in C-PCM": 159.5}, {"member": "Si(SiH₃)₃–H", "ωB97M-V": 157.7, "PBE0-D3(BJ)": 149.0, "LC-ωPBE-D3(BJ)": 177.8, "ωB97M-V in C-PCM": 164.5}]}, {"quantity": "the free energy of the whole reaction with the neutral reagent, between separate molecules with no explicit water at 25 °C, in kJ/mol", "methods_and_checks": ["Each cluster is a free molecule, whose name gives the bond that breaks after a dash, or as atoms 1 and 2 of its SMILES, and one step's rate isn't a film's etch rate. The functionals' values are def2-TZVPD single points by PySCF 2.15.1, in SMD water unless another continuum is named, on B3LYP-D4's structures, which a learned potential proposed, and with B3LYP-D4's vibrations. Any CCSD(T) is Psi4 1.11's DLPNO, with MP2's correction to the basis limit and ωB97M-V's solvation. The separate reactants are the cluster alone, and the etchant with its waters, each at 1 mol/L but for water, which is pure.", "Against eight measured equilibria, ωB97M-V's net reactions are 28 kJ/mol (109%) too favourable for the four in which HF replaces a borate's OH, and 6 (47%) off on average for the rest."], "members": [{"member": "SiH(SiH₃)₂–H", "ωB97M-V": -398.8, "PBE0-D3(BJ)": -393.0, "r²SCAN-D4": -395.1, "LC-ωPBE-D3(BJ)": -399.4, "CCSD(T)": -409.6, "ωB97M-V in C-PCM": -396.2}, {"member": "Si(SiH₃)₃–H", "ωB97M-V": -391.8, "PBE0-D3(BJ)": -385.7, "r²SCAN-D4": -387.7, "LC-ωPBE-D3(BJ)": -392.3, "CCSD(T)": -401.8, "ωB97M-V in C-PCM": -389.2}], "agreement": {"margin": 4.0, "all methods": {"on_each_member's_sign": {"agree": 2, "disagree": 0}, "on_each_pair's_order": {"agree": 1, "disagree": 0}}, "PBE0-D3(BJ) against ωB97M-V": {"on_each_member's_sign": {"agree": 2, "disagree": 0}, "on_each_pair's_order": {"agree": 1, "disagree": 0}, "mean_difference": 5.95, "mean_absolute_difference_as_percent_of_the_mean_size": 1.5, "mean_absolute_difference_in_changes_between_members_as_percent_of_their_mean_size": 4.3}, "r²SCAN-D4 against ωB97M-V": {"on_each_member's_sign": {"agree": 2, "disagree": 0}, "on_each_pair's_order": {"agree": 1, "disagree": 0}, "mean_difference": 3.9, "mean_absolute_difference_as_percent_of_the_mean_size": 1.0, "mean_absolute_difference_in_changes_between_members_as_percent_of_their_mean_size": 5.7}, "LC-ωPBE-D3(BJ) against ωB97M-V": {"on_each_member's_sign": {"agree": 2, "disagree": 0}, "on_each_pair's_order": {"agree": 1, "disagree": 0}, "mean_difference": -0.55, "mean_absolute_difference_as_percent_of_the_mean_size": 0.1, "mean_absolute_difference_in_changes_between_members_as_percent_of_their_mean_size": 1.4}, "CCSD(T) against ωB97M-V": {"on_each_member's_sign": {"agree": 2, "disagree": 0}, "on_each_pair's_order": {"agree": 1, "disagree": 0}, "mean_difference": -10.4, "mean_absolute_difference_as_percent_of_the_mean_size": 2.6, "mean_absolute_difference_in_changes_between_members_as_percent_of_their_mean_size": 11.4}, "ωB97M-V in C-PCM against ωB97M-V": {"on_each_member's_sign": {"agree": 2, "disagree": 0}, "on_each_pair's_order": {"agree": 1, "disagree": 0}, "mean_difference": 2.6, "mean_absolute_difference_as_percent_of_the_mean_size": 0.7, "mean_absolute_difference_in_changes_between_members_as_percent_of_their_mean_size": 0.0}}}]}